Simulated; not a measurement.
{"formula": "Ba2SeS", "space_group": "R-3m", "property": "dielectric response", "method": {"name": "r²SCAN perturbation theory for the field, and r²SCAN+rVV10 finite displacements for the vibrations, at 0 K", "program": "dft", "known_error": "In our tests against measurements, in r²SCAN, electronic permittivities of main-group and closed-shell compounds were typically 4% too high (65 crystals), and static ones under 20 were 4% off (85, mostly measured at room temperature)."}, "notes": ["The indices and the reflectance, at normal incidence, hold well below the gap and above the vibrations, and the polarisability is by Clausius and Mossotti's relation. A single permittivity is a mean over directions, and the single index and the reflectance follow from the mean electronic permittivity. The principal indices are listed lowest first, and the birefringence is their spread.", "Tensors have x along a and y in the plane of a and b, and a Born tensor is that of the atom at its site's listed position, with a row for each direction of the field.", "The listed frequencies are harmonic, at Γ and transverse, with each degenerate set given once. Stability away from Γ wasn't calculated.", "The remaining notes are on the crystal's structure and ground state.", "The gap in r²SCAN+rVV10 is typically 20 to 30% too narrow, by our tests."], "values": {"static_permittivity": 12.3, "electronic_permittivity": 4.61, "ionic_permittivity": 7.67, "refractive_index": 2.15, "principal_refractive_indices": [2.146, 2.149, 2.149], "birefringence": 0.002, "reflectance_below_the_gap": 0.133, "electronic_polarisability_Å3_per_formula_unit": 17.9, "static_permittivity_tensor": [[12.3, 0, 0], [0, 12.3, 0], [0, 0, 12.2]], "electronic_permittivity_tensor": [[4.62, 0, 0], [0, 4.62, 0], [0, 0, 4.61]], "born_charges_e": [{"site": "Ba", "mean": 2.55}, {"site": "Se", "mean": -2.48, "tensor": [[-2.49, 0, 0], [0, -2.49, 0], [0, 0, -2.47]]}, {"site": "S", "mean": -2.62, "tensor": [[-2.61, 0, 0], [0, -2.61, 0], [0, 0, -2.64]]}], "infrared_active_frequencies_cm-1": [112, 121, 158, 194], "permittivity_that_each_adds": [2.83, 2.14, 2.29, 0.41], "other_optical_frequencies_cm-1": [76, 132], "highest_polar_longitudinal_frequency_cm-1": 238}, "structure": {"cell": {"a": 4.595, "c": 22.526}, "sites": [["Ba", "6c", 0, 0, 0.2473], ["Se", "3a", 0, 0, 0], ["S", "3b", 0, 0, 0.5]], "relaxed_in": "r²SCAN+rVV10", "starting_structure": "a calculated one from the Alexandria database"}, "ground_state": {"method": "r²SCAN+rVV10", "program": "dft", "energy_above_hull_meV_per_atom": 4, "magnetic_order": "none"}, "notes_on_the_results": {"notes": ["Of the 7.67 that the ions add to the mean permittivity, 2.83 comes from the vibration at 112 cm⁻¹ (kinetic energy 78% Se and 22% Ba), 2.29 from that at 158 cm⁻¹ (92% S) and 2.14 from that at 121 cm⁻¹ (65% Se and 28% Ba). The polar vibrations' mean frequency, weighted by what each adds and taken over inverse squares, is 127 cm⁻¹.", "The lowest optical vibration's kinetic energy is 100% Ba, and the highest one's 85% S and 14% Se.", "The structure's symmetry forbids piezoelectricity."]}, "run_times": {"this_property": ["r²SCAN+rVV10 finite-difference Γ-point phonons with their ground state (4 atoms, 108 k-points): 9 s on 16 vCPUs (AMD EPYC).", "r²SCAN DFPT permittivity and Born charges with their ground state (4 atoms, 108 k-points, further k-points of its own for the field's response): 26 s on 4 vCPUs (AMD EPYC).", "Together these used 4.1 vCPU-minutes."]}}